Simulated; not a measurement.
{"formula": "NaMg(SO4)F", "space_group": "C2/c", "property": "electronic permittivity and Born charges", "method": {"name": "HSE06 perturbation theory, with the ions held, on the structure from r²SCAN", "program": "dft", "known_error": "In our tests of HSE06 on 19 crystals without moments, the electronic permittivity was typically 2% from the measured one, and at worst 35% too low."}, "notes": ["The indices and the reflectance, at normal incidence, hold well below the gap and above the vibrations, and the polarisability is by Clausius and Mossotti's relation. A single permittivity is a mean over directions, and the single index and the reflectance follow from the mean electronic permittivity. The principal indices are listed lowest first, and the birefringence is their spread.", "Tensors have x along a and y in the plane of a and b, and a Born tensor is that of the atom at its site's listed position, with a row for each direction of the field. An element's sites are numbered in the structure's order.", "The structure's stability wasn't tested in HSE06.", "The remaining notes are on the crystal's structure and ground state.", "The gap in r²SCAN is typically 20 to 30% too narrow, by our tests."], "values": {"electronic_permittivity": 2.24, "refractive_index": 1.5, "principal_refractive_indices": [1.488, 1.503, 1.504], "birefringence": 0.016, "reflectance_below_the_gap": 0.04, "electronic_polarisability_Å3_per_formula_unit": 6.39, "electronic_permittivity_tensor": [[2.23, 0, 0.02], [0, 2.26, 0], [0.02, 0, 2.25]], "born_charges_e": [{"site": "Na", "mean": 1.13, "tensor": [[1.16, 0, -0.06], [0, 1.15, 0], [-0.12, 0, 1.08]]}, {"site": "Mg", "mean": 2.22, "tensor": [[2.16, 0.38, -0.01], [0.34, 2.33, -0.12], [0.31, -0.14, 2.16]]}, {"site": "S", "mean": 3.42, "tensor": [[3.34, 0, 0.26], [0, 3.46, 0], [0.04, 0, 3.47]]}, {"site": "O1", "mean": -1.43, "tensor": [[-1.44, 0.44, 0.32], [0.45, -1.52, -0.43], [0.32, -0.42, -1.31]]}, {"site": "O2", "mean": -1.42, "tensor": [[-1.39, -0.43, -0.5], [-0.39, -1.44, -0.42], [-0.48, -0.45, -1.45]]}, {"site": "F", "mean": -1.07, "tensor": [[-1.0, 0, 0.18], [0, -1.03, 0], [0.09, 0, -1.19]]}]}, "structure": {"cell": {"a": 6.633, "b": 8.569, "c": 7.043, "beta": 114.13}, "sites": [["Na", "4e", 0, 0.3305, 0.25], ["Mg", "4a", 0, 0, 0], ["S", "4e", 0, 0.677, 0.25], ["O", "8f", 0.0994, 0.2238, 0.638], ["O", "8f", 0.1697, 0.4252, 0.9015], ["F", "4e", 0, 0.0791, 0.25]], "relaxed_in": "r²SCAN", "starting_structure": "a calculated one from the Materials Project"}, "ground_state": {"method": "r²SCAN", "program": "dft", "energy_above_hull_meV_per_atom": 0, "magnetic_order": "none"}, "run_times": {"this_property": ["HSE06 single point (16 atoms, 16 k-points): 9 s on 16 vCPUs (AMD EPYC).", "HSE06 DFPT permittivity and Born charges with their ground state (16 atoms, 16 k-points, further k-points of its own for the field's response): 37 s on 16 vCPUs (AMD EPYC).", "Together these used 12 vCPU-minutes."]}}